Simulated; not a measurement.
{"series": "A molecule breaks one of a surface atom's bonds (the etchant: H₂O; the surface: α-quartz SiO₂(0001) with 9.7 geminal silanols per nm²; the site: 1; the bond: to *O (a back bond); the atom's end groups: (OH)₂; the atom's bonds to the solid: 2)", "what_changes": "the proton's relay", "about": "These values are gathered from the members' own records, and the series may have further members that aren't given here. A pair of members is compared in the methods that have both. The methods disagree on it if two put it in opposite orders, each by more than any stated margin, and it's otherwise too close to tell if one is within that margin. Signs are counted likewise. A percentage is null where the mean size is within the margin. Agreement between methods doesn't show that they're right.", "quantities": [{"quantity": "the barrier from the lowest earlier minimum on the surface to the saddle, in eV", "methods_and_checks": ["Plane-wave PAW DFT on slabs in VASP 6.6.1, with no zero-point terms. A learned potential proposed the structures, r²SCAN+rVV10 converged them, and any other method is a single point on those. Where 17 saddles from the same search were set against experiments, mostly for small molecules on silicon and metals, r²SCAN+rVV10's energy from the gas was off by 0.38 eV on average (70% of their mean size), and too low in 16. Against seven measured activation energies of eliminations from silanes, halodisilanes and germanes in the gas, r²SCAN+rVV10 with zero-point terms was off by 0.18 eV on average (8%), and missed our mark on the changes between like reactions (0.28 eV off, or about 100% of their mean size). On those molecules ωB97M-V (7%) and CCSD(T) (5%) met our marks. The highest step of one atom's removal didn't predict the measured activation energies of eight whole etches of Si and SiO₂, and missed our mark. Three of those, all by halogens or their atoms, had a stage for which no path to a stable product was found, and the other five were off by 0.8 eV on average (about 80%). These checks, and any counts of repeated searches, are from calculations in our DFT code, another code. The quickest 26 of 28 steps that were searched afresh in both codes had the same sort of outcome, though in one a search found only a part of the path. Their r²SCAN+rVV10 barriers and other energies differed by a mean 0.018 eV (under 2%), and by at most 0.05 eV but for two reaction energies (0.13 and 0.28 eV), whose searches probably found different products. The other 2 weren't compared. RPBE has no dispersion term, so can put a state that dispersion binds, as it does a large adsorbed molecule, far too high. The methods' agreement is therefore also counted without it. A value “on a cluster” is a hybrid's on the slab, corrected to the named method on a cluster that is cut from it, and so isn't independent of that hybrid's."], "members": [{"member": "H₂O", "r²SCAN+rVV10": 1.96, "CCSD(T) on a cluster": 2.12, "HSE06-D3(BJ)": 2.11, "rev-vdW-DF2": 2.01, "RPBE": 2.42, "ωB97M-V on a cluster": 2.04}, {"member": "NH₃", "r²SCAN+rVV10": 1.23, "CCSD(T) on a cluster": 1.51, "HSE06-D3(BJ)": 1.48, "rev-vdW-DF2": 1.36, "RPBE": 1.98, "ωB97M-V on a cluster": 1.45}, {"member": "a group of the surface", "note": "Its own record lists a doubt.", "r²SCAN+rVV10": 1.93, "CCSD(T) on a cluster": 2.18, "HSE06-D3(BJ)": 2.09, "rev-vdW-DF2": 1.92, "RPBE": 2.34, "ωB97M-V on a cluster": 2.13}], "agreement": {"margin": 0.03, "all methods but CCSD(T) on a cluster and RPBE and ωB97M-V on a cluster": {"on_each_member's_sign": {"agree": 3, "disagree": 0}, "on_each_pair's_order": {"agree": 2, "disagree": 0, "too_close_to_tell": 1}}, "all methods": {"on_each_member's_sign": {"agree": 3, "disagree": 0}, "on_each_pair's_order": {"agree": 2, "disagree": 1}}, "HSE06-D3(BJ) against r²SCAN+rVV10": {"on_each_member's_sign": {"agree": 3, "disagree": 0}, "on_each_pair's_order": {"agree": 2, "disagree": 0, "too_close_to_tell": 1}, "mean_difference": 0.187, "mean_absolute_difference_as_percent_of_the_mean_size": 10.9, "mean_absolute_difference_in_changes_between_members_as_percent_of_their_mean_size": 13.7}, "rev-vdW-DF2 against r²SCAN+rVV10": {"on_each_member's_sign": {"agree": 3, "disagree": 0}, "on_each_pair's_order": {"agree": 2, "disagree": 0, "too_close_to_tell": 1}, "mean_difference": 0.0567, "mean_absolute_difference_as_percent_of_the_mean_size": 3.7, "mean_absolute_difference_in_changes_between_members_as_percent_of_their_mean_size": 19.2}, "CCSD(T) on a cluster against r²SCAN+rVV10": {"on_each_member's_sign": {"agree": 3, "disagree": 0}, "on_each_pair's_order": {"agree": 2, "disagree": 0, "too_close_to_tell": 1}, "mean_difference": 0.23, "mean_absolute_difference_as_percent_of_the_mean_size": 13.5, "mean_absolute_difference_in_changes_between_members_as_percent_of_their_mean_size": 16.4}, "RPBE against r²SCAN+rVV10": {"on_each_member's_sign": {"agree": 3, "disagree": 0}, "on_each_pair's_order": {"agree": 2, "disagree": 0, "too_close_to_tell": 1}, "mean_difference": 0.54, "mean_absolute_difference_as_percent_of_the_mean_size": 31.6, "mean_absolute_difference_in_changes_between_members_as_percent_of_their_mean_size": 46.6}, "ωB97M-V on a cluster against r²SCAN+rVV10": {"on_each_member's_sign": {"agree": 3, "disagree": 0}, "on_each_pair's_order": {"agree": 2, "disagree": 0, "too_close_to_tell": 1}, "mean_difference": 0.167, "mean_absolute_difference_as_percent_of_the_mean_size": 9.8, "mean_absolute_difference_in_changes_between_members_as_percent_of_their_mean_size": 19.2}}}, {"quantity": "the largest rise on the whole way from the reactants to the products, any desorption included, in eV", "methods_and_checks": ["Plane-wave PAW DFT on slabs in VASP 6.6.1, with no zero-point terms. A learned potential proposed the structures, r²SCAN+rVV10 converged them, and any other method is a single point on those. Where 17 saddles from the same search were set against experiments, mostly for small molecules on silicon and metals, r²SCAN+rVV10's energy from the gas was off by 0.38 eV on average (70% of their mean size), and too low in 16. Against seven measured activation energies of eliminations from silanes, halodisilanes and germanes in the gas, r²SCAN+rVV10 with zero-point terms was off by 0.18 eV on average (8%), and missed our mark on the changes between like reactions (0.28 eV off, or about 100% of their mean size). On those molecules ωB97M-V (7%) and CCSD(T) (5%) met our marks. The highest step of one atom's removal didn't predict the measured activation energies of eight whole etches of Si and SiO₂, and missed our mark. Three of those, all by halogens or their atoms, had a stage for which no path to a stable product was found, and the other five were off by 0.8 eV on average (about 80%). These checks, and any counts of repeated searches, are from calculations in our DFT code, another code. The quickest 26 of 28 steps that were searched afresh in both codes had the same sort of outcome, though in one a search found only a part of the path. Their r²SCAN+rVV10 barriers and other energies differed by a mean 0.018 eV (under 2%), and by at most 0.05 eV but for two reaction energies (0.13 and 0.28 eV), whose searches probably found different products. The other 2 weren't compared. RPBE has no dispersion term, so can put a state that dispersion binds, as it does a large adsorbed molecule, far too high. The methods' agreement is therefore also counted without it. A value “on a cluster” is a hybrid's on the slab, corrected to the named method on a cluster that is cut from it, and so isn't independent of that hybrid's."], "members": [{"member": "H₂O", "r²SCAN+rVV10": 1.96, "CCSD(T) on a cluster": 2.12, "HSE06-D3(BJ)": 2.11, "rev-vdW-DF2": 2.01, "RPBE": 2.42, "ωB97M-V on a cluster": 2.04}, {"member": "NH₃", "note": "It includes the relay's own desorption. In r²SCAN+rVV10 its surface after the step lies 0.43 eV above the lowest product found, so a better way to the gas may need up to that much less.", "r²SCAN+rVV10": 1.64, "CCSD(T) on a cluster": 1.68, "HSE06-D3(BJ)": 1.71, "rev-vdW-DF2": 1.69, "RPBE": 1.98, "ωB97M-V on a cluster": 1.67}, {"member": "a group of the surface", "note": "Its own record lists a doubt.", "r²SCAN+rVV10": 1.93, "CCSD(T) on a cluster": 2.18, "HSE06-D3(BJ)": 2.09, "rev-vdW-DF2": 1.92, "RPBE": 2.34, "ωB97M-V on a cluster": 2.13}], "agreement": {"margin": 0.03, "all methods but CCSD(T) on a cluster and RPBE and ωB97M-V on a cluster": {"on_each_member's_sign": {"agree": 3, "disagree": 0}, "on_each_pair's_order": {"agree": 2, "disagree": 0, "too_close_to_tell": 1}}, "all methods": {"on_each_member's_sign": {"agree": 3, "disagree": 0}, "on_each_pair's_order": {"agree": 2, "disagree": 1}}, "HSE06-D3(BJ) against r²SCAN+rVV10": {"on_each_member's_sign": {"agree": 3, "disagree": 0}, "on_each_pair's_order": {"agree": 2, "disagree": 0, "too_close_to_tell": 1}, "mean_difference": 0.127, "mean_absolute_difference_as_percent_of_the_mean_size": 6.9, "mean_absolute_difference_in_changes_between_members_as_percent_of_their_mean_size": 28.1}, "rev-vdW-DF2 against r²SCAN+rVV10": {"on_each_member's_sign": {"agree": 3, "disagree": 0}, "on_each_pair's_order": {"agree": 2, "disagree": 0, "too_close_to_tell": 1}, "mean_difference": 0.03, "mean_absolute_difference_as_percent_of_the_mean_size": 2.0, "mean_absolute_difference_in_changes_between_members_as_percent_of_their_mean_size": 18.8}, "CCSD(T) on a cluster against r²SCAN+rVV10": {"on_each_member's_sign": {"agree": 3, "disagree": 0}, "on_each_pair's_order": {"agree": 2, "disagree": 0, "too_close_to_tell": 1}, "mean_difference": 0.15, "mean_absolute_difference_as_percent_of_the_mean_size": 8.1, "mean_absolute_difference_in_changes_between_members_as_percent_of_their_mean_size": 65.6}, "RPBE against r²SCAN+rVV10": {"on_each_member's_sign": {"agree": 3, "disagree": 0}, "on_each_pair's_order": {"agree": 2, "disagree": 0, "too_close_to_tell": 1}, "mean_difference": 0.403, "mean_absolute_difference_as_percent_of_the_mean_size": 21.9, "mean_absolute_difference_in_changes_between_members_as_percent_of_their_mean_size": 37.5}, "ωB97M-V on a cluster against r²SCAN+rVV10": {"on_each_member's_sign": {"agree": 3, "disagree": 0}, "on_each_pair's_order": {"agree": 2, "disagree": 0, "too_close_to_tell": 1}, "mean_difference": 0.103, "mean_absolute_difference_as_percent_of_the_mean_size": 5.6, "mean_absolute_difference_in_changes_between_members_as_percent_of_their_mean_size": 53.1}}}, {"quantity": "the saddle's energy from the gas, in eV", "methods_and_checks": ["Plane-wave PAW DFT on slabs in VASP 6.6.1, with no zero-point terms. A learned potential proposed the structures, r²SCAN+rVV10 converged them, and any other method is a single point on those. Where 17 saddles from the same search were set against experiments, mostly for small molecules on silicon and metals, r²SCAN+rVV10's energy from the gas was off by 0.38 eV on average (70% of their mean size), and too low in 16. Against seven measured activation energies of eliminations from silanes, halodisilanes and germanes in the gas, r²SCAN+rVV10 with zero-point terms was off by 0.18 eV on average (8%), and missed our mark on the changes between like reactions (0.28 eV off, or about 100% of their mean size). On those molecules ωB97M-V (7%) and CCSD(T) (5%) met our marks. The highest step of one atom's removal didn't predict the measured activation energies of eight whole etches of Si and SiO₂, and missed our mark. Three of those, all by halogens or their atoms, had a stage for which no path to a stable product was found, and the other five were off by 0.8 eV on average (about 80%). These checks, and any counts of repeated searches, are from calculations in our DFT code, another code. The quickest 26 of 28 steps that were searched afresh in both codes had the same sort of outcome, though in one a search found only a part of the path. Their r²SCAN+rVV10 barriers and other energies differed by a mean 0.018 eV (under 2%), and by at most 0.05 eV but for two reaction energies (0.13 and 0.28 eV), whose searches probably found different products. The other 2 weren't compared. RPBE has no dispersion term, so can put a state that dispersion binds, as it does a large adsorbed molecule, far too high. The methods' agreement is therefore also counted without it. A value “on a cluster” is a hybrid's on the slab, corrected to the named method on a cluster that is cut from it, and so isn't independent of that hybrid's."], "members": [{"member": "H₂O", "r²SCAN+rVV10": 0.8, "CCSD(T) on a cluster": 1.09, "HSE06-D3(BJ)": 1.03, "rev-vdW-DF2": 0.93, "RPBE": 2.01, "ωB97M-V on a cluster": 0.98}, {"member": "NH₃", "r²SCAN+rVV10": 0.06, "CCSD(T) on a cluster": 0.47, "HSE06-D3(BJ)": 0.36, "rev-vdW-DF2": 0.25, "RPBE": 1.46, "ωB97M-V on a cluster": 0.39}, {"member": "a group of the surface", "note": "Its own record lists a doubt.", "r²SCAN+rVV10": 1.38, "CCSD(T) on a cluster": 1.71, "HSE06-D3(BJ)": 1.56, "rev-vdW-DF2": 1.4, "RPBE": 2.11, "ωB97M-V on a cluster": 1.64}], "agreement": {"margin": 0.03, "all methods but CCSD(T) on a cluster and RPBE and ωB97M-V on a cluster": {"on_each_member's_sign": {"agree": 3, "disagree": 0}, "on_each_pair's_order": {"agree": 3, "disagree": 0}}, "all methods": {"on_each_member's_sign": {"agree": 3, "disagree": 0}, "on_each_pair's_order": {"agree": 3, "disagree": 0}}, "HSE06-D3(BJ) against r²SCAN+rVV10": {"on_each_member's_sign": {"agree": 3, "disagree": 0}, "on_each_pair's_order": {"agree": 3, "disagree": 0}, "mean_difference": 0.237, "mean_absolute_difference_as_percent_of_the_mean_size": 31.7, "mean_absolute_difference_in_changes_between_members_as_percent_of_their_mean_size": 9.1}, "rev-vdW-DF2 against r²SCAN+rVV10": {"on_each_member's_sign": {"agree": 3, "disagree": 0}, "on_each_pair's_order": {"agree": 3, "disagree": 0}, "mean_difference": 0.113, "mean_absolute_difference_as_percent_of_the_mean_size": 15.2, "mean_absolute_difference_in_changes_between_members_as_percent_of_their_mean_size": 12.9}, "CCSD(T) on a cluster against r²SCAN+rVV10": {"on_each_member's_sign": {"agree": 3, "disagree": 0}, "on_each_pair's_order": {"agree": 3, "disagree": 0}, "mean_difference": 0.343, "mean_absolute_difference_as_percent_of_the_mean_size": 46.0, "mean_absolute_difference_in_changes_between_members_as_percent_of_their_mean_size": 9.1}, "RPBE against r²SCAN+rVV10": {"on_each_member's_sign": {"agree": 3, "disagree": 0}, "on_each_pair's_order": {"agree": 3, "disagree": 0}, "mean_difference": 1.11, "mean_absolute_difference_as_percent_of_the_mean_size": 149.1, "mean_absolute_difference_in_changes_between_members_as_percent_of_their_mean_size": 50.8}, "ωB97M-V on a cluster against r²SCAN+rVV10": {"on_each_member's_sign": {"agree": 3, "disagree": 0}, "on_each_pair's_order": {"agree": 3, "disagree": 0}, "mean_difference": 0.257, "mean_absolute_difference_as_percent_of_the_mean_size": 34.4, "mean_absolute_difference_in_changes_between_members_as_percent_of_their_mean_size": 11.4}}}, {"quantity": "the adsorption energy, in eV", "methods_and_checks": ["Plane-wave PAW DFT on slabs in VASP 6.6.1, with no zero-point terms. A learned potential proposed the structures, r²SCAN+rVV10 converged them, and any other method is a single point on those. Where 17 saddles from the same search were set against experiments, mostly for small molecules on silicon and metals, r²SCAN+rVV10's energy from the gas was off by 0.38 eV on average (70% of their mean size), and too low in 16. Against seven measured activation energies of eliminations from silanes, halodisilanes and germanes in the gas, r²SCAN+rVV10 with zero-point terms was off by 0.18 eV on average (8%), and missed our mark on the changes between like reactions (0.28 eV off, or about 100% of their mean size). On those molecules ωB97M-V (7%) and CCSD(T) (5%) met our marks. The highest step of one atom's removal didn't predict the measured activation energies of eight whole etches of Si and SiO₂, and missed our mark. Three of those, all by halogens or their atoms, had a stage for which no path to a stable product was found, and the other five were off by 0.8 eV on average (about 80%). These checks, and any counts of repeated searches, are from calculations in our DFT code, another code. The quickest 26 of 28 steps that were searched afresh in both codes had the same sort of outcome, though in one a search found only a part of the path. Their r²SCAN+rVV10 barriers and other energies differed by a mean 0.018 eV (under 2%), and by at most 0.05 eV but for two reaction energies (0.13 and 0.28 eV), whose searches probably found different products. The other 2 weren't compared. RPBE has no dispersion term, so can put a state that dispersion binds, as it does a large adsorbed molecule, far too high. The methods' agreement is therefore also counted without it. A value “on a cluster” is a hybrid's on the slab, corrected to the named method on a cluster that is cut from it, and so isn't independent of that hybrid's."], "members": [{"member": "H₂O", "r²SCAN+rVV10": -1.16, "CCSD(T) on a cluster": -1.03, "HSE06-D3(BJ)": -1.09, "rev-vdW-DF2": -1.08, "RPBE": -0.42, "ωB97M-V on a cluster": -1.05}, {"member": "NH₃", "r²SCAN+rVV10": -1.17, "CCSD(T) on a cluster": -1.04, "HSE06-D3(BJ)": -1.11, "rev-vdW-DF2": -1.11, "RPBE": -0.52, "ωB97M-V on a cluster": -1.06}, {"member": "a group of the surface", "note": "Its own record lists a doubt.", "r²SCAN+rVV10": -0.54, "CCSD(T) on a cluster": -0.47, "HSE06-D3(BJ)": -0.52, "rev-vdW-DF2": -0.52, "RPBE": -0.23, "ωB97M-V on a cluster": -0.48}], "agreement": {"margin": 0.03, "all methods but CCSD(T) on a cluster and RPBE and ωB97M-V on a cluster": {"on_each_member's_sign": {"agree": 3, "disagree": 0}, "on_each_pair's_order": {"agree": 2, "disagree": 0, "too_close_to_tell": 1}}, "all methods": {"on_each_member's_sign": {"agree": 3, "disagree": 0}, "on_each_pair's_order": {"agree": 2, "disagree": 0, "too_close_to_tell": 1}}, "HSE06-D3(BJ) against r²SCAN+rVV10": {"on_each_member's_sign": {"agree": 3, "disagree": 0}, "on_each_pair's_order": {"agree": 2, "disagree": 0, "too_close_to_tell": 1}, "mean_difference": 0.05, "mean_absolute_difference_as_percent_of_the_mean_size": 5.2, "mean_absolute_difference_in_changes_between_members_as_percent_of_their_mean_size": 7.9}, "rev-vdW-DF2 against r²SCAN+rVV10": {"on_each_member's_sign": {"agree": 3, "disagree": 0}, "on_each_pair's_order": {"agree": 2, "disagree": 0, "too_close_to_tell": 1}, "mean_difference": 0.0533, "mean_absolute_difference_as_percent_of_the_mean_size": 5.6, "mean_absolute_difference_in_changes_between_members_as_percent_of_their_mean_size": 9.5}, "CCSD(T) on a cluster against r²SCAN+rVV10": {"on_each_member's_sign": {"agree": 3, "disagree": 0}, "on_each_pair's_order": {"agree": 2, "disagree": 0, "too_close_to_tell": 1}, "mean_difference": 0.11, "mean_absolute_difference_as_percent_of_the_mean_size": 11.5, "mean_absolute_difference_in_changes_between_members_as_percent_of_their_mean_size": 9.5}, "RPBE against r²SCAN+rVV10": {"on_each_member's_sign": {"agree": 3, "disagree": 0}, "on_each_pair's_order": {"agree": 2, "disagree": 0, "too_close_to_tell": 1}, "mean_difference": 0.567, "mean_absolute_difference_as_percent_of_the_mean_size": 59.2, "mean_absolute_difference_in_changes_between_members_as_percent_of_their_mean_size": 68.3}, "ωB97M-V on a cluster against r²SCAN+rVV10": {"on_each_member's_sign": {"agree": 3, "disagree": 0}, "on_each_pair's_order": {"agree": 2, "disagree": 0, "too_close_to_tell": 1}, "mean_difference": 0.0933, "mean_absolute_difference_as_percent_of_the_mean_size": 9.8, "mean_absolute_difference_in_changes_between_members_as_percent_of_their_mean_size": 7.9}}}, {"quantity": "the reaction energy, in eV", "methods_and_checks": ["Plane-wave PAW DFT on slabs in VASP 6.6.1, with no zero-point terms. A learned potential proposed the structures, r²SCAN+rVV10 converged them, and any other method is a single point on those. Where 17 saddles from the same search were set against experiments, mostly for small molecules on silicon and metals, r²SCAN+rVV10's energy from the gas was off by 0.38 eV on average (70% of their mean size), and too low in 16. Against seven measured activation energies of eliminations from silanes, halodisilanes and germanes in the gas, r²SCAN+rVV10 with zero-point terms was off by 0.18 eV on average (8%), and missed our mark on the changes between like reactions (0.28 eV off, or about 100% of their mean size). On those molecules ωB97M-V (7%) and CCSD(T) (5%) met our marks. The highest step of one atom's removal didn't predict the measured activation energies of eight whole etches of Si and SiO₂, and missed our mark. Three of those, all by halogens or their atoms, had a stage for which no path to a stable product was found, and the other five were off by 0.8 eV on average (about 80%). These checks, and any counts of repeated searches, are from calculations in our DFT code, another code. The quickest 26 of 28 steps that were searched afresh in both codes had the same sort of outcome, though in one a search found only a part of the path. Their r²SCAN+rVV10 barriers and other energies differed by a mean 0.018 eV (under 2%), and by at most 0.05 eV but for two reaction energies (0.13 and 0.28 eV), whose searches probably found different products. The other 2 weren't compared. RPBE has no dispersion term, so can put a state that dispersion binds, as it does a large adsorbed molecule, far too high. The methods' agreement is therefore also counted without it. A value “on a cluster” is a hybrid's on the slab, corrected to the named method on a cluster that is cut from it, and so isn't independent of that hybrid's. A relay comes back unchanged, so it can't change this energy. Any differences here only show which forms of the surface and the product each case's search found."], "members": [{"member": "H₂O", "note": "It's to the lowest product found, which is at another bond or site than the path. The path's own is +0.81 eV in r²SCAN+rVV10.", "r²SCAN+rVV10": 0.04, "HSE06-D3(BJ)": 0.19, "rev-vdW-DF2": 0.15, "RPBE": 0.5}, {"member": "NH₃", "note": "It's to the lowest product found, which is at another bond or site than the path. The path's own is +0.47 eV in r²SCAN+rVV10.", "r²SCAN+rVV10": 0.04, "HSE06-D3(BJ)": 0.2, "rev-vdW-DF2": 0.16, "RPBE": 0.52}, {"member": "a group of the surface", "note": "Its own record lists a doubt. It's to the lowest product found, which is at another bond or site than the path. The path's own is +0.81 eV in r²SCAN+rVV10.", "r²SCAN+rVV10": 0.04, "HSE06-D3(BJ)": 0.19, "rev-vdW-DF2": 0.15, "RPBE": 0.5}], "agreement": {"margin": 0.03, "all methods but RPBE": {"on_each_member's_sign": {"agree": 3, "disagree": 0}, "on_each_pair's_order": {"agree": 0, "disagree": 0, "too_close_to_tell": 3}}, "all methods": {"on_each_member's_sign": {"agree": 3, "disagree": 0}, "on_each_pair's_order": {"agree": 0, "disagree": 0, "too_close_to_tell": 3}}, "HSE06-D3(BJ) against r²SCAN+rVV10": {"on_each_member's_sign": {"agree": 3, "disagree": 0}, "on_each_pair's_order": {"agree": 0, "disagree": 0, "too_close_to_tell": 3}, "mean_difference": 0.153, "mean_absolute_difference_as_percent_of_the_mean_size": 383.3, "mean_absolute_difference_in_changes_between_members_as_percent_of_their_mean_size": null}, "rev-vdW-DF2 against r²SCAN+rVV10": {"on_each_member's_sign": {"agree": 3, "disagree": 0}, "on_each_pair's_order": {"agree": 0, "disagree": 0, "too_close_to_tell": 3}, "mean_difference": 0.113, "mean_absolute_difference_as_percent_of_the_mean_size": 283.3, "mean_absolute_difference_in_changes_between_members_as_percent_of_their_mean_size": null}, "RPBE against r²SCAN+rVV10": {"on_each_member's_sign": {"agree": 3, "disagree": 0}, "on_each_pair's_order": {"agree": 0, "disagree": 0, "too_close_to_tell": 3}, "mean_difference": 0.467, "mean_absolute_difference_as_percent_of_the_mean_size": 1166.7, "mean_absolute_difference_in_changes_between_members_as_percent_of_their_mean_size": null}}}]}